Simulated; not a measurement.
{"formula": "C12H12N2O5", "space_group": "P-1", "property": "Bader charges", "method": {"name": "r²SCAN+rVV10, with Bader's analysis of the density", "program": "our DFT code", "known_error": "In our tests on over 100 crystals, our DFT code's and VASP's mean charges of an element differed by 0.01 e in the median, and by about 0.3 e at most, in perchlorates, where our DFT code's match a calculation with all the electrons."}, "notes": ["Sites are numbered by element in the order of the structure's list, and are given only where an element's atoms differ by 0.05 e or more.", "A Bader charge is not an oxidation state: in a salt it's usually smaller, and in an alloy it also counts how the atoms share the space.", "Our own script averages the atoms' charges, and gives any maximum of the density on a bond between two like atoms of a non-metal or metalloid to those atoms.", "The remaining notes are on the crystal's structure and ground state.", "In a crystal of molecules, the gap in r²SCAN+rVV10 was typically 35 to 45% narrower than by G₀W₀ in our tests."], "structure": {"cell": {"a": 6.564, "b": 6.485, "c": 14.339, "alpha": 86.52, "beta": 81.58, "gamma": 70.55}, "sites": [["C", "2i", 0.0431, 0.2435, 0.3264], ["C", "2i", 0.0472, 0.2198, 0.5812], ["C", "2i", 0.11, 0.2453, 0.4849], ["C", "2i", 0.1891, 0.2091, 0.6442], ["C", "2i", 0.2401, 0.5592, 0.9759], ["C", "2i", 0.241, 0.7589, 0.0064], ["C", "2i", 0.3162, 0.2625, 0.4559], ["C", "2i", 0.32, 0.4988, 0.8836], ["C", "2i", 0.3217, 0.8987, 0.9457], ["C", "2i", 0.4042, 0.6367, 0.822], ["C", "2i", 0.4034, 0.8379, 0.8538], ["C", "2i", 0.4506, 0.2546, 0.5222], ["H", "2i", 0.0918, 0.7648, 0.7071], ["H", "2i", 0.0847, 0.389, 0.3021], ["H", "2i", 0.1123, 0.7921, 0.3925], ["H", "2i", 0.1498, 0.1894, 0.7194], ["H", "2i", 0.1843, 0.0969, 0.3111], ["H", "2i", 0.1801, 0.4533, 0.0255], ["H", "2i", 0.3203, 0.3451, 0.8577], ["H", "2i", 0.3203, 0.0519, 0.9722], ["H", "2i", 0.3751, 0.2828, 0.3826], ["H", "2i", 0.3873, 0.7345, 0.4957], ["H", "2i", 0.47, 0.9416, 0.8053], ["H", "2i", 0.4928, 0.4307, 0.7151], ["O", "2i", 0.0337, 0.746, 0.5737], ["O", "2i", 0.0904, 0.6944, 0.1555], ["O", "2i", 0.1736, 0.9919, 0.1303], ["O", "2i", 0.4764, 0.7872, 0.3229], ["O", "2i", 0.4849, 0.5852, 0.7328], ["N", "2i", 0.1637, 0.8193, 0.1032], ["N", "2i", 0.388, 0.2276, 0.6148]], "relaxed_in": "r²SCAN+rVV10", "starting_structure": "a measured one from the Crystallography Open Database"}, "values": {"mean_charges_e": {"C": 0.23, "H": 0.15, "O": -0.83, "N": -0.23}, "charges_of_unlike_sites_e": {"C1": 0.39, "C2": 0.02, "C3": 0.59, "C4": 0.43, "C5": 0.0, "C6": 0.27, "C7": 0.0, "C8": -0.01, "C9": -0.01, "C10": 0.62, "C11": 0.0, "C12": 0.44, "H1": 0.07, "H2": 0.06, "H3": 0.13, "H4": 0.17, "H5": 0.1, "H6": 0.11, "H7": 0.08, "H8": 0.09, "H9": 0.16, "H10": 0.14, "H11": 0.1, "H12": 0.65, "O1": -1.16, "O2": -0.53, "O3": -0.5, "O4": -0.7, "O5": -1.24, "N1": 0.31, "N2": -0.77}, "mean_basin_volumes_Å3": {"C": 10.0, "H": 5.5, "O": 16.1, "N": 8.5}}, "ground_state": {"method": "r²SCAN+rVV10", "program": "our DFT code", "energy_above_hull_meV_per_atom": 384, "magnetic_order": "none"}, "notes_on_the_results": {"notes": ["The remaining notes are on the crystal's structure and ground state.", "Its volume ends 6% smaller than in the measured structure from which it began. The calculation leaves out thermal and zero-point expansion."]}, "run_times": {"this_property": ["Our DFT code, r²SCAN+rVV10 single point with Bader charges (62 atoms, 72 k-points): 33 s on 16 vCPUs (Intel Xeon)."]}}